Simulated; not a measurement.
{"formula": "Y2FeNiC", "space_group": "P4/mmm", "property": "magnetic moments under pressure", "method": {"name": "r²SCAN, from cells of slightly less and more volume with the shape and atoms relaxed, at 0 K", "program": "dft", "known_error": "In our tests of r²SCAN on three strongly magnetic metals, the net moment's fall with pressure was within 12% of the measured one in two of them, but three times too small in YFe₂, and in 29 crystals whose d ln m/d ln V was 1 or more, another meta-GGA found no magnetic order in half, and typically differed by a factor of two in the rest."}, "notes": ["The remaining notes are on the crystal's structure and ground state.", "r²SCAN puts the magnetic metals Cr, Fe and Co too low in energy beside many of their compounds, so one that has been made can seem unstable, most of all where that element is among its competing phases.", "r²SCAN can give a metal moments that are too large, or that the real one lacks, and can choose the wrong order."], "values": {"log_moment_slope_with_log_volume": 1.43, "hydrostatic_bulk_modulus_GPa": 102}, "structure": {"cell": {"a": 4.91, "c": 3.657}, "sites": [["Y", "2e", 0, 0.5, 0.5], ["Fe", "1a", 0, 0, 0], ["Ni", "1c", 0.5, 0.5, 0], ["C", "1b", 0, 0, 0.5]], "relaxed_in": "r²SCAN", "starting_structure": "a calculated one from the Alexandria database"}, "ground_state": {"method": "r²SCAN", "program": "dft", "energy_above_hull_meV_per_atom": 107, "magnetic_order": "antiferromagnetic"}, "notes_on_the_results": {"notes": ["With 2% less and more volume (steps of 0.02 in ln V), and the shape and atoms relaxed, in the same magnetic order, the pressure changes by +2.13 and −1.97 GPa, which is a bulk modulus of 102 GPa. Each 1% of volume changes a by 0.36% and c by 0.29%.", "The integral of the spin density's size, which is 0.71 μB per atom, changes by −2.87% when squeezed and by +2.86% when stretched, so d ln m/d ln V is 1.43."]}, "run_times": {"this_property": ["r²SCAN relaxation in a fixed cell, 5 runs (10 atoms, 490 k-points, spin-polarised, 1 step): 12 to 28 s each on 16 vCPUs (Intel Xeon), summing to 80 s."]}}